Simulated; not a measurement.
{"formula": "CeNi2Al3", "space_group": "P6/mmm", "property": "relaxed structure and ground state", "method": {"name": "RPBE", "program": "dft", "in_general": "The crystal is relaxed with density functional theory in a plane-wave PAW code, using RPBE, a GGA functional, with spin. DFT starts from a learned potential's guess (PET-MAD or PET-OMat) where that lies near the starting structure, and from the starting structure too where the guess goes far. A few collinear magnetic orders are tried wherever a moment survives, and the relaxation keeps the starting symmetry unless such an order lowers it. All this is at 0 K, for perfectly ordered crystals, without zero-point energy, spin–orbit coupling, a Hubbard U or long-range dispersion forces."}, "notes": ["Ce's 4f electrons are in the valence. Functionals often place such levels poorly, and we haven't tested RPBE on them."], "structure": {"cell": {"a": 5.334, "c": 4.077}, "sites": [["Ce", "1a", 0, 0, 0], ["Ni", "2c", "1/3", "2/3", 0], ["Al", "3g", 0.5, 0, 0.5]], "relaxed_in": "RPBE", "starting_structure": "a calculated one from the Materials Project", "before_relaxation": {"space_group": "P6/mmm", "cell": {"a": 5.25, "c": 4.016}, "sites": [["Ce", "1a", 0, 0, 0], ["Ni", "2c", "1/3", "2/3", 0], ["Al", "3g", 0.5, 0, 0.5]]}}, "values": {"volume_Å3_per_atom": 16.74, "density_g_per_cm3": 5.6, "formation_energy_eV_per_atom": -0.605, "band_gap_eV": 0.0, "magnetic_order": "none"}, "notes_on_the_results": {"notes": ["Relaxed CeNi₂Al₃: space group P6/mmm, 6 atoms in the primitive cell, 16.74 Å³ per atom, 5.60 g/cm³", "Neighbours: Ce has 6 Ni at 3.08 Å and 12 Al at 3.36 Å. Ni has 6 Al at 2.55 Å, 3 Ce at 3.08 Å and 3 Ni at 3.08 Å. Al has 4 Ni at 2.55 Å, 4 Al at 2.67 Å and 4 Ce at 3.36 Å [icosahedron].", "Formation energy: −0.605 eV per atom, from fcc Ce (space group Fm-3m), ferromagnetic fcc Ni (space group Fm-3m) and fcc Al (space group Fm-3m).", "Magnetism: no moments.", "No state is clearly lower than this one, of those found from six collinear starts. On the structure relaxed from parallel spins, rougher runs with fewer k-points give the states these energies in meV per Ce, by the share of Ce–Ce pairs that are opposed: 2/3 at 5.33 Å (0.3 μB on Ce), −0.9; no moments, 0. With each relaxed and with the full k-points, the lowest of them lies 0.1 meV per Ce below this state, which is too little to count.", "Band gap (RPBE): none, so it is a metal. The density of states at the Fermi level, averaged over about 0.1 eV, is 0.91 per eV per atom."]}, "run_times": {"this_calculation": ["RPBE single point, 18 runs: from 2 s (6 atoms, 441 k-points, light settings) to 1.9 min (12 atoms, 240 k-points, spin-polarised, light settings) on 4 vCPUs (AMD EPYC), summing to 6.6 min.", "RPBE single point, 3 runs (12 atoms, spin-polarised): from 14 s (600 k-points) to 99 s (240 k-points, light settings) on 16 vCPUs, summing to 2.6 min.", "RPBE relaxation (6 atoms, 441 k-points, 5 steps): 10 s on 4 vCPUs (AMD EPYC).", "RPBE single point with band energies (6 atoms, 640 k-points, bands at 171 k-points): 7 s on 4 vCPUs (AMD EPYC).", "Together these used 69 vCPU-minutes."]}}